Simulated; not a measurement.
{"series": "Guests on Zn's site in ZnTe (F-43m)", "what_changes": "the guest", "about": "These values are gathered from the members' own records, and the series may have further members that aren't given here. A pair of members is compared in the methods that have both. The methods disagree on it if two put it in opposite orders, each by more than any stated margin, and it's otherwise too close to tell if one is within that margin. Signs are counted likewise. A percentage is null where the mean size is within the margin. Agreement between methods doesn't show that they're right.", "quantities": [{"quantity": "the donor level, at which it stops being positive, in eV below the conduction-band bottom", "methods_and_checks": ["Each member is one guest atom in a supercell at one k-point, corrected for the cell's size, and usually by a larger cell in r²SCAN, which in narrow gaps has four. With VASP its structures were searched for in PBEsol and relaxed in r²SCAN, with rVV10 where that is named. The hybrids HSE06 and DD-RSH-CAM, in our DFT code, start mainly from those and from each other's, and r²SCAN's levels are set against HSE06's band edges, so the three aren't independent. Spin–orbit coupling is left out. Where an element has several sites, members may be on different ones. A value that isn't settled is left out, and the members' own records have further doubts. On 104 measured levels r²SCAN was 14% of the gap off on average, which passed our mark. It missed on 3d metals on a site and in Ge. On 105 measured levels HSE06 was 13% of the gap off on average, which passed our mark. It missed on 3d metals on a site, on interstitials and in Ge. On 98 measured levels DD-RSH-CAM was 16% of the gap off on average, which passed our mark. It missed on 3d metals on a site, on interstitials, in Ge, on single acceptors, on interstitial hydrogen and on 3d metals. The tests of the method as it's run here weren't blind: the calculation, and our rules for which values count, were refined after results on those cases had been seen, though nothing was fitted to them. In earlier blind tests against measurement, all three passed our mark on hydrogen and missed it on single donors, and r²SCAN passed it on 3d metals and missed it on single acceptors. A level in the gap is never negative, so the tally of signs says nothing here."], "members": [{"member": "Li", "note": "None was found in each method."}, {"member": "Be", "note": "None was found in each method."}, {"member": "B", "note": "It is (+1/−1) in each method.", "r²SCAN+rVV10": 0.62, "HSE06": 0.52, "DD-RSH-CAM": 0.78}, {"member": "C", "r²SCAN+rVV10": 1.8, "HSE06": 1.69, "DD-RSH-CAM": 2.03}, {"member": "Na", "note": "None was found in r²SCAN+rVV10 and HSE06. It isn't settled in DD-RSH-CAM."}, {"member": "Mg", "note": "None was found in each method."}, {"member": "Al", "note": "It is (+1/−1) in each method.", "r²SCAN+rVV10": 0.1, "HSE06": 0.08, "DD-RSH-CAM": 0.38}, {"member": "Si", "r²SCAN+rVV10": 1.26, "HSE06": 1.27, "DD-RSH-CAM": 1.61}, {"member": "P", "r²SCAN+rVV10": 1.22, "HSE06": 1.18, "DD-RSH-CAM": 1.48}, {"member": "K", "note": "It isn't settled in r²SCAN+rVV10.", "HSE06": 1.97, "DD-RSH-CAM": 2.25}, {"member": "Ca", "note": "None was found in each method."}, {"member": "Sc", "note": "It rests on a trapped carrier's orbital in r²SCAN+rVV10.", "r²SCAN+rVV10": 0.64, "HSE06": 0.61, "DD-RSH-CAM": 0.83}, {"member": "Ti", "note": "It was also given starting structures that our other runs suggested, which other members may have lacked.", "r²SCAN+rVV10": 1.53, "HSE06": 1.68, "DD-RSH-CAM": 2.12}, {"member": "V", "note": "It was also given starting structures that our other runs suggested, which other members may have lacked.", "r²SCAN+rVV10": 1.51, "HSE06": 1.76, "DD-RSH-CAM": 2.32}, {"member": "Cr", "note": "It isn't settled in DD-RSH-CAM.", "r²SCAN+rVV10": 1.91, "HSE06": 2.25}, {"member": "Mn", "note": "None was found in each method. It was also given starting structures that our other runs suggested, which other members may have lacked."}, {"member": "Fe", "note": "None was found in HSE06 and DD-RSH-CAM.", "r²SCAN+rVV10": 1.98}, {"member": "Co", "note": "None was found in each method."}, {"member": "Ni", "note": "None was found in each method."}, {"member": "Cu", "note": "None was found in r²SCAN+rVV10. None is counted, though there may be one, in HSE06. It isn't settled in DD-RSH-CAM."}, {"member": "Ga", "note": "It is (+1/−1) in HSE06 and DD-RSH-CAM. It isn't settled in r²SCAN+rVV10.", "HSE06": 0.54, "DD-RSH-CAM": 0.8}, {"member": "Ge", "r²SCAN+rVV10": 1.46, "HSE06": 1.46, "DD-RSH-CAM": 1.73}, {"member": "As", "r²SCAN+rVV10": 1.09, "HSE06": 1.07, "DD-RSH-CAM": 1.39}, {"member": "Sr", "note": "It is (+2/0) in HSE06 and DD-RSH-CAM. None is counted, though there may be one, in r²SCAN+rVV10. It has no larger supercell.", "HSE06": 2.18, "DD-RSH-CAM": 2.46}, {"member": "Y", "note": "It is (+1/−1) in each method.", "r²SCAN+rVV10": 0.28, "HSE06": 0.2, "DD-RSH-CAM": 0.46}, {"member": "Zr", "r²SCAN+rVV10": 1.0, "HSE06": 0.96, "DD-RSH-CAM": 1.35}, {"member": "Nb", "note": "It was also given starting structures that our other runs suggested, which other members may have lacked.", "r²SCAN+rVV10": 0.87, "HSE06": 0.92, "DD-RSH-CAM": 1.23}, {"member": "Mo", "note": "It was also given starting structures that our other runs suggested, which other members may have lacked.", "r²SCAN+rVV10": 1.33, "HSE06": 1.46, "DD-RSH-CAM": 1.82}, {"member": "Ru", "r²SCAN+rVV10": 1.64, "HSE06": 1.82, "DD-RSH-CAM": 2.28}, {"member": "Rh", "note": "It isn't settled in DD-RSH-CAM.", "r²SCAN+rVV10": 1.97, "HSE06": 2.24}, {"member": "Pd", "r²SCAN+rVV10": 2.08, "HSE06": 2.27, "DD-RSH-CAM": 2.65}, {"member": "Ag", "note": "None was found in r²SCAN+rVV10 and HSE06. It isn't settled in DD-RSH-CAM."}, {"member": "Cd", "note": "None was found in each method."}, {"member": "In", "note": "It is (+1/−1) in HSE06 and DD-RSH-CAM. It isn't settled in r²SCAN+rVV10.", "HSE06": 0.37, "DD-RSH-CAM": 0.66}, {"member": "Sn", "r²SCAN+rVV10": 1.28, "HSE06": 1.3, "DD-RSH-CAM": 1.67}, {"member": "Sb", "r²SCAN+rVV10": 1.02, "HSE06": 0.99, "DD-RSH-CAM": 1.33}, {"member": "Gd", "note": "It rests on a trapped carrier's orbital in r²SCAN+rVV10. Its 4f electrons are held in the core.", "r²SCAN+rVV10": 0.53, "HSE06": 0.41, "DD-RSH-CAM": 0.66}, {"member": "Er", "note": "It is (+1/−1) in each method. Its 4f electrons are held in the core.", "r²SCAN+rVV10": 0.32, "HSE06": 0.22, "DD-RSH-CAM": 0.47}, {"member": "Hf", "r²SCAN+rVV10": 0.74, "HSE06": 0.65, "DD-RSH-CAM": 0.95}, {"member": "Ta", "r²SCAN+rVV10": 0.66, "HSE06": 0.69, "DD-RSH-CAM": 0.99}, {"member": "W", "r²SCAN+rVV10": 1.09, "HSE06": 1.17, "DD-RSH-CAM": 1.5}, {"member": "Re", "r²SCAN+rVV10": 1.16, "HSE06": 1.36, "DD-RSH-CAM": 1.97}, {"member": "Ir", "r²SCAN+rVV10": 1.87, "HSE06": 2.01, "DD-RSH-CAM": 2.46}, {"member": "Pt", "note": "None is counted, though there may be one, in r²SCAN+rVV10.", "HSE06": 2.15, "DD-RSH-CAM": 2.55}, {"member": "Au", "note": "None was found in r²SCAN+rVV10. None is counted, though there may be one, in HSE06. It isn't settled in DD-RSH-CAM."}, {"member": "Pb", "r²SCAN+rVV10": 1.65, "HSE06": 1.67, "DD-RSH-CAM": 1.95}, {"member": "Bi", "r²SCAN+rVV10": 0.82, "HSE06": 0.81, "DD-RSH-CAM": 1.17}], "agreement": {"margin": 0.05, "all methods": {"on_each_member's_sign": {"agree": 34, "disagree": 0}, "on_each_pair's_order": {"agree": 507, "disagree": 12, "too_close_to_tell": 32}}, "DD-RSH-CAM against HSE06": {"on_each_member's_sign": {"agree": 32, "disagree": 0}, "on_each_pair's_order": {"agree": 471, "disagree": 3, "too_close_to_tell": 22}, "mean_difference": 0.339, "mean_absolute_difference_as_percent_of_the_mean_size": 29.0, "mean_absolute_difference_in_changes_between_members_as_percent_of_their_mean_size": 12.7}, "r²SCAN+rVV10 against HSE06": {"on_each_member's_sign": {"agree": 29, "disagree": 0}, "on_each_pair's_order": {"agree": 375, "disagree": 6, "too_close_to_tell": 25}, "mean_difference": -0.0438, "mean_absolute_difference_as_percent_of_the_mean_size": 8.2, "mean_absolute_difference_in_changes_between_members_as_percent_of_their_mean_size": 19.3}}}, {"quantity": "the acceptor level, at which it turns negative, in eV above the valence-band top", "methods_and_checks": ["Each member is one guest atom in a supercell at one k-point, corrected for the cell's size, and usually by a larger cell in r²SCAN, which in narrow gaps has four. With VASP its structures were searched for in PBEsol and relaxed in r²SCAN, with rVV10 where that is named. The hybrids HSE06 and DD-RSH-CAM, in our DFT code, start mainly from those and from each other's, and r²SCAN's levels are set against HSE06's band edges, so the three aren't independent. Spin–orbit coupling is left out. Where an element has several sites, members may be on different ones. A value that isn't settled is left out, and the members' own records have further doubts. On 104 measured levels r²SCAN was 14% of the gap off on average, which passed our mark. It missed on 3d metals on a site and in Ge. On 105 measured levels HSE06 was 13% of the gap off on average, which passed our mark. It missed on 3d metals on a site, on interstitials and in Ge. On 98 measured levels DD-RSH-CAM was 16% of the gap off on average, which passed our mark. It missed on 3d metals on a site, on interstitials, in Ge, on single acceptors, on interstitial hydrogen and on 3d metals. The tests of the method as it's run here weren't blind: the calculation, and our rules for which values count, were refined after results on those cases had been seen, though nothing was fitted to them. In earlier blind tests against measurement, all three passed our mark on hydrogen and missed it on single donors, and r²SCAN passed it on 3d metals and missed it on single acceptors. A level in the gap is never negative, so the tally of signs says nothing here."], "members": [{"member": "Li", "note": "A hydrogen-like model gives it in each method.", "r²SCAN+rVV10": 0.07, "HSE06": 0.07, "DD-RSH-CAM": 0.07}, {"member": "Be", "note": "None was found in each method."}, {"member": "B", "note": "It is (+1/−1) in each method.", "r²SCAN+rVV10": 1.7, "HSE06": 1.8, "DD-RSH-CAM": 2.03}, {"member": "C", "note": "It is (0/−2) in each method.", "r²SCAN+rVV10": 1.67, "HSE06": 1.72, "DD-RSH-CAM": 2.0}, {"member": "Na", "note": "A hydrogen-like model gives it in r²SCAN+rVV10. A spread carrier makes it less sure in HSE06. It isn't settled in DD-RSH-CAM.", "r²SCAN+rVV10": 0.07, "HSE06": 0.25}, {"member": "Mg", "note": "None was found in each method."}, {"member": "Al", "note": "It is (+1/−1) in each method.", "r²SCAN+rVV10": 2.22, "HSE06": 2.24, "DD-RSH-CAM": 2.42}, {"member": "Si", "note": "It is (0/−2) in each method.", "r²SCAN+rVV10": 2.21, "HSE06": 2.3, "DD-RSH-CAM": 2.54}, {"member": "P", "r²SCAN+rVV10": 1.67, "HSE06": 1.61, "DD-RSH-CAM": 1.78}, {"member": "K", "note": "It rests on a trapped carrier's orbital in r²SCAN+rVV10.", "r²SCAN+rVV10": 0.54, "HSE06": 0.45, "DD-RSH-CAM": 0.64}, {"member": "Ca", "note": "None was found in each method."}, {"member": "Sc", "note": "None was found in HSE06. It isn't settled in r²SCAN+rVV10.", "DD-RSH-CAM": 2.54}, {"member": "Ti", "note": "None was found in HSE06 and DD-RSH-CAM. It was also given starting structures that our other runs suggested, which other members may have lacked.", "r²SCAN+rVV10": 2.32}, {"member": "V", "note": "It is (0/−2) in DD-RSH-CAM. It was also given starting structures that our other runs suggested, which other members may have lacked.", "r²SCAN+rVV10": 2.13, "HSE06": 2.22, "DD-RSH-CAM": 2.73}, {"member": "Cr", "note": "It isn't settled in DD-RSH-CAM.", "r²SCAN+rVV10": 1.26, "HSE06": 1.27}, {"member": "Mn", "note": "None was found in each method. It was also given starting structures that our other runs suggested, which other members may have lacked."}, {"member": "Fe", "note": "None was found in DD-RSH-CAM.", "r²SCAN+rVV10": 1.52, "HSE06": 1.78}, {"member": "Co", "r²SCAN+rVV10": 1.42, "HSE06": 1.57, "DD-RSH-CAM": 2.79}, {"member": "Ni", "r²SCAN+rVV10": 1.14, "HSE06": 0.99, "DD-RSH-CAM": 2.21}, {"member": "Cu", "note": "A spread carrier makes it less sure in HSE06. It isn't settled in DD-RSH-CAM.", "r²SCAN+rVV10": 0.24, "HSE06": 0.27}, {"member": "Ga", "note": "It is (+1/−1) in HSE06 and DD-RSH-CAM. It isn't settled in r²SCAN+rVV10.", "HSE06": 1.79, "DD-RSH-CAM": 2.01}, {"member": "Ge", "note": "It is (0/−2) in each method.", "r²SCAN+rVV10": 2.25, "HSE06": 2.32, "DD-RSH-CAM": 2.54}, {"member": "As", "r²SCAN+rVV10": 1.43, "HSE06": 1.48, "DD-RSH-CAM": 1.72}, {"member": "Sr", "note": "None is counted, though there may be one, in each method. It has no larger supercell."}, {"member": "Y", "note": "It is (+1/−1) in each method.", "r²SCAN+rVV10": 2.04, "HSE06": 2.12, "DD-RSH-CAM": 2.34}, {"member": "Zr", "r²SCAN+rVV10": 1.99, "HSE06": 2.04, "DD-RSH-CAM": 2.24}, {"member": "Nb", "note": "It was also given starting structures that our other runs suggested, which other members may have lacked.", "r²SCAN+rVV10": 2.05, "HSE06": 2.18, "DD-RSH-CAM": 2.42}, {"member": "Mo", "note": "It was also given starting structures that our other runs suggested, which other members may have lacked.", "r²SCAN+rVV10": 1.62, "HSE06": 1.58, "DD-RSH-CAM": 1.76}, {"member": "Ru", "r²SCAN+rVV10": 1.15, "HSE06": 1.02, "DD-RSH-CAM": 1.05}, {"member": "Rh", "note": "It isn't settled in DD-RSH-CAM.", "r²SCAN+rVV10": 1.24, "HSE06": 1.14}, {"member": "Pd", "r²SCAN+rVV10": 0.91, "HSE06": 0.77, "DD-RSH-CAM": 0.92}, {"member": "Ag", "note": "A spread carrier makes it less sure in HSE06. It isn't settled in DD-RSH-CAM.", "r²SCAN+rVV10": 0.21, "HSE06": 0.27}, {"member": "Cd", "note": "None was found in each method."}, {"member": "In", "note": "It is (+1/−1) in HSE06 and DD-RSH-CAM. It isn't settled in r²SCAN+rVV10.", "HSE06": 1.96, "DD-RSH-CAM": 2.15}, {"member": "Sn", "note": "It is (0/−2) in r²SCAN+rVV10 and DD-RSH-CAM. None was found in HSE06.", "r²SCAN+rVV10": 2.31, "DD-RSH-CAM": 2.63}, {"member": "Sb", "r²SCAN+rVV10": 1.69, "HSE06": 1.72, "DD-RSH-CAM": 1.94}, {"member": "La", "note": "None is counted, though there may be one, in r²SCAN+rVV10. It isn't settled in HSE06 and DD-RSH-CAM."}, {"member": "Gd", "note": "It isn't settled in r²SCAN+rVV10. Its 4f electrons are held in the core.", "HSE06": 2.22, "DD-RSH-CAM": 2.53}, {"member": "Er", "note": "It is (+1/−1) in each method. Its 4f electrons are held in the core.", "r²SCAN+rVV10": 2.0, "HSE06": 2.11, "DD-RSH-CAM": 2.34}, {"member": "Hf", "r²SCAN+rVV10": 2.08, "HSE06": 2.15, "DD-RSH-CAM": 2.4}, {"member": "Ta", "r²SCAN+rVV10": 1.9, "HSE06": 2.03, "DD-RSH-CAM": 2.27}, {"member": "W", "r²SCAN+rVV10": 1.83, "HSE06": 1.83, "DD-RSH-CAM": 2.01}, {"member": "Re", "r²SCAN+rVV10": 1.85, "HSE06": 1.98, "DD-RSH-CAM": 2.33}, {"member": "Ir", "r²SCAN+rVV10": 1.35, "HSE06": 1.33, "DD-RSH-CAM": 1.55}, {"member": "Pt", "r²SCAN+rVV10": 1.06, "HSE06": 0.97, "DD-RSH-CAM": 1.16}, {"member": "Au", "note": "A spread carrier makes it less sure in HSE06. It isn't settled in DD-RSH-CAM.", "r²SCAN+rVV10": 0.32, "HSE06": 0.42}, {"member": "Pb", "note": "None is counted, though there may be one, in r²SCAN+rVV10 and HSE06.", "DD-RSH-CAM": 2.69}, {"member": "Bi", "r²SCAN+rVV10": 1.84, "HSE06": 1.85, "DD-RSH-CAM": 2.05}], "agreement": {"margin": 0.05, "all methods": {"on_each_member's_sign": {"agree": 38, "disagree": 0}, "on_each_pair's_order": {"agree": 572, "disagree": 43, "too_close_to_tell": 57}}, "r²SCAN+rVV10 against HSE06": {"on_each_member's_sign": {"agree": 34, "disagree": 0}, "on_each_pair's_order": {"agree": 514, "disagree": 4, "too_close_to_tell": 43}, "mean_difference": -0.0347, "mean_absolute_difference_as_percent_of_the_mean_size": 5.7, "mean_absolute_difference_in_changes_between_members_as_percent_of_their_mean_size": 13.9}, "DD-RSH-CAM against HSE06": {"on_each_member's_sign": {"agree": 30, "disagree": 0}, "on_each_pair's_order": {"agree": 364, "disagree": 33, "too_close_to_tell": 38}, "mean_difference": 0.284, "mean_absolute_difference_as_percent_of_the_mean_size": 16.9, "mean_absolute_difference_in_changes_between_members_as_percent_of_their_mean_size": 32.8}}}, {"quantity": "formation energy from the elements at 0 K, with the Fermi level in mid-gap, in eV", "methods_and_checks": ["The guest comes from its element at 0 K, and any atom that it replaces returns to its own, so no compound limits their chemical potentials. The Fermi level is in the middle of HSE06's gap, and each method has its own lowest charge there. The elements have r²SCAN's structures and magnetic orders in each method, but for weak moments and moves worth under 0.05 eV, and any change that r²SCAN found in a larger supercell is added in each. Unless it's noted otherwise, the r²SCAN and rev-vdW-DF2 values are VASP's, shifted by our DFT code's difference from it on single points in r²SCAN. The HSE06 value comes from the same code and supercells as its levels, with no dispersion forces. The rev-vdW-DF2 value comes from single points in VASP on r²SCAN's structures and spins, at each charge within 0.5 eV of the lowest in r²SCAN. HSE06's and rev-vdW-DF2's formation energies haven't been checked against measurements."], "members": [{"member": "Li", "r²SCAN+rVV10": -0.86, "HSE06": -0.69, "rev-vdW-DF2": -0.85}, {"member": "Be", "r²SCAN+rVV10": 0.26, "HSE06": 0.28, "rev-vdW-DF2": 0.14}, {"member": "B", "r²SCAN+rVV10": 3.13, "HSE06": 3.13, "rev-vdW-DF2": 2.79}, {"member": "C", "r²SCAN+rVV10": 5.83, "HSE06": 6.2, "rev-vdW-DF2": 5.26}, {"member": "Na", "r²SCAN+rVV10": -0.13, "HSE06": 0.19, "rev-vdW-DF2": 0.07}, {"member": "Mg", "r²SCAN+rVV10": -0.83, "HSE06": -0.63, "rev-vdW-DF2": -0.7}, {"member": "Al", "r²SCAN+rVV10": 0.41, "HSE06": 0.47, "rev-vdW-DF2": 0.37}, {"member": "Si", "r²SCAN+rVV10": 2.78, "HSE06": 2.92, "rev-vdW-DF2": 2.36}, {"member": "P", "note": "The charge in mid-gap is 0 in r²SCAN+rVV10, 0 in HSE06, +1 in rev-vdW-DF2.", "r²SCAN+rVV10": 3.34, "HSE06": 3.62, "rev-vdW-DF2": 2.98}, {"member": "K", "r²SCAN+rVV10": 0.62, "HSE06": 1.14, "rev-vdW-DF2": 0.62}, {"member": "Ca", "r²SCAN+rVV10": -1.32, "HSE06": -0.98, "rev-vdW-DF2": -1.07}, {"member": "Sc", "note": "HSE06's value rests on elemental Sc, and a hybrid is poorly suited to a metal with partly filled d bands.", "r²SCAN+rVV10": -0.74, "HSE06": -0.58, "rev-vdW-DF2": -0.5}, {"member": "Ti", "note": "HSE06's value rests on elemental Ti, and a hybrid is poorly suited to a metal with partly filled d bands. It was also given starting structures that our other runs suggested, which other members may have lacked.", "r²SCAN+rVV10": 0.41, "HSE06": 0.16, "rev-vdW-DF2": 0.91}, {"member": "V", "note": "HSE06's value rests on elemental V, and a hybrid is poorly suited to a metal with partly filled d bands. It was also given starting structures that our other runs suggested, which other members may have lacked.", "r²SCAN+rVV10": 0.95, "HSE06": 0.23, "rev-vdW-DF2": 1.67}, {"member": "Cr", "note": "HSE06's value rests on elemental Cr, and a hybrid is poorly suited to a magnetic metal.", "r²SCAN+rVV10": 1.2, "HSE06": 0.88, "rev-vdW-DF2": 1.7}, {"member": "Mn", "note": "HSE06's value rests on elemental Mn, and a hybrid is poorly suited to a magnetic metal. It was also given starting structures that our other runs suggested, which other members may have lacked.", "r²SCAN+rVV10": -0.05, "HSE06": -0.61, "rev-vdW-DF2": 0.71}, {"member": "Fe", "note": "HSE06's value rests on elemental Fe, and a hybrid is poorly suited to a magnetic metal.", "r²SCAN+rVV10": 1.3, "HSE06": 0.54, "rev-vdW-DF2": 1.61}, {"member": "Co", "note": "HSE06's value rests on elemental Co, and a hybrid is poorly suited to a magnetic metal.", "r²SCAN+rVV10": 1.14, "HSE06": 0.28, "rev-vdW-DF2": 1.55}, {"member": "Ni", "note": "HSE06's value rests on elemental Ni, and a hybrid is poorly suited to a magnetic metal.", "r²SCAN+rVV10": 1.32, "HSE06": 0.61, "rev-vdW-DF2": 1.29}, {"member": "Cu", "r²SCAN+rVV10": 0.73, "HSE06": 0.55, "rev-vdW-DF2": 0.58}, {"member": "Ga", "HSE06": 0.84}, {"member": "Ge", "r²SCAN+rVV10": 2.13, "HSE06": 2.29, "rev-vdW-DF2": 1.74}, {"member": "As", "r²SCAN+rVV10": 2.79, "HSE06": 3.04, "rev-vdW-DF2": 2.43}, {"member": "Sr", "note": "It has no larger supercell.", "r²SCAN+rVV10": -0.99, "HSE06": -0.57, "rev-vdW-DF2": -0.86}, {"member": "Y", "note": "HSE06's value rests on elemental Y, and a hybrid is poorly suited to a metal with partly filled d bands.", "r²SCAN+rVV10": -0.9, "HSE06": -0.67, "rev-vdW-DF2": -0.55}, {"member": "Zr", "note": "HSE06's value rests on elemental Zr, and a hybrid is poorly suited to a metal with partly filled d bands.", "r²SCAN+rVV10": 0.98, "HSE06": 1.15, "rev-vdW-DF2": 1.31}, {"member": "Nb", "note": "HSE06's value rests on elemental Nb, and a hybrid is poorly suited to a metal with partly filled d bands. It was also given starting structures that our other runs suggested, which other members may have lacked.", "r²SCAN+rVV10": 2.2, "HSE06": 2.27, "rev-vdW-DF2": 2.65}, {"member": "Mo", "note": "HSE06's value rests on elemental Mo, and a hybrid is poorly suited to a metal with partly filled d bands. It was also given starting structures that our other runs suggested, which other members may have lacked.", "r²SCAN+rVV10": 3.32, "HSE06": 3.22, "rev-vdW-DF2": 3.84}, {"member": "Ru", "note": "The charge in mid-gap is −1 in r²SCAN+rVV10, −1 in HSE06, 0 in rev-vdW-DF2. HSE06's value rests on elemental Ru, and a hybrid is poorly suited to a metal with partly filled d bands.", "r²SCAN+rVV10": 2.91, "HSE06": 2.42, "rev-vdW-DF2": 3.09}, {"member": "Rh", "note": "The charge in mid-gap is 0 in r²SCAN+rVV10, −1 in HSE06, 0 in rev-vdW-DF2. HSE06's value rests on elemental Rh, and a hybrid is poorly suited to a metal with partly filled d bands.", "r²SCAN+rVV10": 1.99, "HSE06": 1.56, "rev-vdW-DF2": 2.17}, {"member": "Pd", "note": "HSE06's value rests on elemental Pd, and a hybrid is poorly suited to a metal with partly filled d bands.", "r²SCAN+rVV10": 1.52, "HSE06": 1.22, "rev-vdW-DF2": 1.39}, {"member": "Ag", "r²SCAN+rVV10": 0.89, "HSE06": 0.87, "rev-vdW-DF2": 0.85}, {"member": "Cd", "r²SCAN+rVV10": 0.14, "HSE06": 0.28, "rev-vdW-DF2": 0.26}, {"member": "In", "HSE06": 0.9}, {"member": "Sn", "r²SCAN+rVV10": 2.02, "HSE06": 2.28, "rev-vdW-DF2": 1.7}, {"member": "Sb", "r²SCAN+rVV10": 2.77, "HSE06": 3.04, "rev-vdW-DF2": 2.56}, {"member": "La", "r²SCAN+rVV10": -0.96, "rev-vdW-DF2": -0.69}, {"member": "Gd", "note": "The 4f electrons of Gd are held in the core, in the metal too, which may move all these values alike by some tenths of an eV. Its 4f electrons are held in the core.", "r²SCAN+rVV10": -0.71, "HSE06": -0.45, "rev-vdW-DF2": -0.49}, {"member": "Er", "note": "The 4f electrons of Er are held in the core, in the metal too, which may move all these values alike by some tenths of an eV. Its 4f electrons are held in the core.", "r²SCAN+rVV10": -0.81, "HSE06": -0.59, "rev-vdW-DF2": -0.42}, {"member": "Hf", "note": "HSE06's value rests on elemental Hf, and a hybrid is poorly suited to a metal with partly filled d bands.", "r²SCAN+rVV10": 1.48, "HSE06": 1.65, "rev-vdW-DF2": 1.73}, {"member": "Ta", "note": "HSE06's value rests on elemental Ta, and a hybrid is poorly suited to a metal with partly filled d bands.", "r²SCAN+rVV10": 2.98, "HSE06": 3.06, "rev-vdW-DF2": 3.34}, {"member": "W", "note": "The charge in mid-gap is +1 in r²SCAN+rVV10, 0 in HSE06, +1 in rev-vdW-DF2. HSE06's value rests on elemental W, and a hybrid is poorly suited to a metal with partly filled d bands.", "r²SCAN+rVV10": 4.69, "HSE06": 4.75, "rev-vdW-DF2": 4.87}, {"member": "Re", "note": "The charge in mid-gap is 0 in r²SCAN+rVV10, 0 in HSE06, +1 in rev-vdW-DF2. HSE06's value rests on elemental Re, and a hybrid is poorly suited to a metal with partly filled d bands.", "r²SCAN+rVV10": 4.65, "HSE06": 4.42, "rev-vdW-DF2": 4.63}, {"member": "Ir", "note": "HSE06's value rests on elemental Ir, and a hybrid is poorly suited to a metal with partly filled d bands.", "r²SCAN+rVV10": 2.96, "HSE06": 2.72, "rev-vdW-DF2": 3.1}, {"member": "Pt", "note": "HSE06's value rests on elemental Pt, and a hybrid is poorly suited to a metal with partly filled d bands.", "r²SCAN+rVV10": 1.98, "HSE06": 1.74, "rev-vdW-DF2": 1.88}, {"member": "Au", "r²SCAN+rVV10": 1.21, "HSE06": 1.15, "rev-vdW-DF2": 1.13}, {"member": "Pb", "r²SCAN+rVV10": 1.59, "HSE06": 1.9, "rev-vdW-DF2": 1.64}, {"member": "Bi", "r²SCAN+rVV10": 2.3, "HSE06": 2.61, "rev-vdW-DF2": 2.2}], "agreement": {"margin": 0.1, "all methods": {"on_each_member's_sign": {"agree": 44, "disagree": 2}, "on_each_pair's_order": {"agree": 871, "disagree": 71, "too_close_to_tell": 93}}, "r²SCAN+rVV10 against HSE06": {"on_each_member's_sign": {"agree": 43, "disagree": 1, "too_close_to_tell": 1}, "on_each_pair's_order": {"agree": 877, "disagree": 33, "too_close_to_tell": 80}, "mean_difference": 0.0113, "mean_absolute_difference_as_percent_of_the_mean_size": 16.7, "mean_absolute_difference_in_changes_between_members_as_percent_of_their_mean_size": 20.3}, "rev-vdW-DF2 against HSE06": {"on_each_member's_sign": {"agree": 43, "disagree": 1, "too_close_to_tell": 1}, "on_each_pair's_order": {"agree": 839, "disagree": 63, "too_close_to_tell": 88}, "mean_difference": 0.102, "mean_absolute_difference_as_percent_of_the_mean_size": 24.8, "mean_absolute_difference_in_changes_between_members_as_percent_of_their_mean_size": 32.6}}}, {"quantity": "its charge with the Fermi level in mid-gap", "methods_and_checks": ["Each member is one guest atom in a supercell at one k-point, corrected for the cell's size, and usually by a larger cell in r²SCAN, which in narrow gaps has four. With VASP its structures were searched for in PBEsol and relaxed in r²SCAN, with rVV10 where that is named. The hybrids HSE06 and DD-RSH-CAM, in our DFT code, start mainly from those and from each other's, and r²SCAN's levels are set against HSE06's band edges, so the three aren't independent. Spin–orbit coupling is left out. Where an element has several sites, members may be on different ones. A value that isn't settled is left out, and the members' own records have further doubts. On 104 measured levels r²SCAN was 14% of the gap off on average, which passed our mark. It missed on 3d metals on a site and in Ge. On 105 measured levels HSE06 was 13% of the gap off on average, which passed our mark. It missed on 3d metals on a site, on interstitials and in Ge. On 98 measured levels DD-RSH-CAM was 16% of the gap off on average, which passed our mark. It missed on 3d metals on a site, on interstitials, in Ge, on single acceptors, on interstitial hydrogen and on 3d metals. The tests of the method as it's run here weren't blind: the calculation, and our rules for which values count, were refined after results on those cases had been seen, though nothing was fitted to them. In earlier blind tests against measurement, all three passed our mark on hydrogen and missed it on single donors, and r²SCAN passed it on 3d metals and missed it on single acceptors. In the tallies, a charge of 0 or two equal charges count as too close to tell."], "members": [{"member": "Li", "r²SCAN+rVV10": -1.0, "HSE06": -1.0, "DD-RSH-CAM": -1.0}, {"member": "Be", "r²SCAN+rVV10": 0.0, "HSE06": 0.0, "DD-RSH-CAM": 0.0}, {"member": "B", "r²SCAN+rVV10": 1.0, "HSE06": 1.0, "DD-RSH-CAM": 1.0}, {"member": "C", "r²SCAN+rVV10": 0.0, "HSE06": 0.0, "DD-RSH-CAM": 0.0}, {"member": "Na", "r²SCAN+rVV10": -1.0, "HSE06": -1.0}, {"member": "Mg", "r²SCAN+rVV10": 0.0, "HSE06": 0.0, "DD-RSH-CAM": 0.0}, {"member": "Al", "r²SCAN+rVV10": 1.0, "HSE06": 1.0, "DD-RSH-CAM": 1.0}, {"member": "Si", "r²SCAN+rVV10": 0.0, "HSE06": 0.0, "DD-RSH-CAM": 0.0}, {"member": "P", "r²SCAN+rVV10": 0.0, "HSE06": 0.0, "DD-RSH-CAM": 0.0}, {"member": "K", "r²SCAN+rVV10": -1.0, "HSE06": -1.0, "DD-RSH-CAM": -1.0}, {"member": "Ca", "r²SCAN+rVV10": 0.0, "HSE06": 0.0, "DD-RSH-CAM": 0.0}, {"member": "Sc", "r²SCAN+rVV10": 1.0, "HSE06": 1.0, "DD-RSH-CAM": 1.0}, {"member": "Ti", "note": "It was also given starting structures that our other runs suggested, which other members may have lacked.", "r²SCAN+rVV10": 0.0, "HSE06": 0.0, "DD-RSH-CAM": 0.0}, {"member": "V", "note": "It was also given starting structures that our other runs suggested, which other members may have lacked.", "r²SCAN+rVV10": 0.0, "HSE06": 0.0, "DD-RSH-CAM": 0.0}, {"member": "Cr", "r²SCAN+rVV10": 0.0, "HSE06": 0.0}, {"member": "Mn", "note": "It was also given starting structures that our other runs suggested, which other members may have lacked.", "r²SCAN+rVV10": 0.0, "HSE06": 0.0, "DD-RSH-CAM": 0.0}, {"member": "Fe", "r²SCAN+rVV10": 0.0, "HSE06": 0.0, "DD-RSH-CAM": 0.0}, {"member": "Co", "r²SCAN+rVV10": 0.0, "HSE06": 0.0, "DD-RSH-CAM": 0.0}, {"member": "Ni", "r²SCAN+rVV10": -1.0, "HSE06": -1.0, "DD-RSH-CAM": 0.0}, {"member": "Cu", "r²SCAN+rVV10": -1.0, "HSE06": -1.0}, {"member": "Ga", "HSE06": 1.0, "DD-RSH-CAM": 1.0}, {"member": "Ge", "r²SCAN+rVV10": 0.0, "HSE06": 0.0, "DD-RSH-CAM": 0.0}, {"member": "As", "r²SCAN+rVV10": 1.0, "HSE06": 1.0, "DD-RSH-CAM": 1.0}, {"member": "Sr", "note": "It has no larger supercell.", "r²SCAN+rVV10": 0.0, "HSE06": 0.0, "DD-RSH-CAM": 0.0}, {"member": "Y", "r²SCAN+rVV10": 1.0, "HSE06": 1.0, "DD-RSH-CAM": 1.0}, {"member": "Zr", "r²SCAN+rVV10": 1.0, "HSE06": 1.0, "DD-RSH-CAM": 1.0}, {"member": "Nb", "note": "It was also given starting structures that our other runs suggested, which other members may have lacked.", "r²SCAN+rVV10": 1.0, "HSE06": 1.0, "DD-RSH-CAM": 1.0}, {"member": "Mo", "note": "It was also given starting structures that our other runs suggested, which other members may have lacked.", "r²SCAN+rVV10": 0.0, "HSE06": 0.0, "DD-RSH-CAM": 0.0}, {"member": "Ru", "r²SCAN+rVV10": -1.0, "HSE06": -1.0, "DD-RSH-CAM": -1.0}, {"member": "Rh", "r²SCAN+rVV10": 0.0, "HSE06": -1.0}, {"member": "Pd", "r²SCAN+rVV10": -1.0, "HSE06": -1.0, "DD-RSH-CAM": -1.0}, {"member": "Ag", "r²SCAN+rVV10": -1.0, "HSE06": -1.0}, {"member": "Cd", "r²SCAN+rVV10": 0.0, "HSE06": 0.0, "DD-RSH-CAM": 0.0}, {"member": "In", "HSE06": 1.0, "DD-RSH-CAM": 1.0}, {"member": "Sn", "r²SCAN+rVV10": 0.0, "HSE06": 0.0, "DD-RSH-CAM": 0.0}, {"member": "Sb", "r²SCAN+rVV10": 1.0, "HSE06": 1.0}, {"member": "La", "r²SCAN+rVV10": 1.0}, {"member": "Gd", "note": "Its 4f electrons are held in the core.", "r²SCAN+rVV10": 1.0, "HSE06": 1.0, "DD-RSH-CAM": 1.0}, {"member": "Er", "note": "Its 4f electrons are held in the core.", "r²SCAN+rVV10": 1.0, "HSE06": 1.0, "DD-RSH-CAM": 1.0}, {"member": "Hf", "r²SCAN+rVV10": 1.0, "HSE06": 1.0, "DD-RSH-CAM": 1.0}, {"member": "Ta", "r²SCAN+rVV10": 1.0, "HSE06": 1.0, "DD-RSH-CAM": 1.0}, {"member": "W", "r²SCAN+rVV10": 1.0, "HSE06": 0.0, "DD-RSH-CAM": 0.0}, {"member": "Re", "r²SCAN+rVV10": 1.0, "HSE06": 0.0, "DD-RSH-CAM": 0.0}, {"member": "Ir", "r²SCAN+rVV10": 0.0, "HSE06": 0.0, "DD-RSH-CAM": 0.0}, {"member": "Pt", "r²SCAN+rVV10": -1.0, "HSE06": -1.0, "DD-RSH-CAM": -1.0}, {"member": "Au", "r²SCAN+rVV10": -1.0, "HSE06": -1.0}, {"member": "Pb", "r²SCAN+rVV10": 0.0, "HSE06": 0.0, "DD-RSH-CAM": 0.0}, {"member": "Bi", "r²SCAN+rVV10": 1.0, "HSE06": 1.0, "DD-RSH-CAM": 1.0}], "agreement": {"all methods": {"on_each_member's_sign": {"agree": 24, "disagree": 0, "too_close_to_tell": 23}, "on_each_pair's_order": {"agree": 634, "disagree": 0, "too_close_to_tell": 433}}, "r²SCAN+rVV10 against HSE06": {"on_each_member's_sign": {"agree": 23, "disagree": 0, "too_close_to_tell": 22}, "on_each_pair's_order": {"agree": 602, "disagree": 0, "too_close_to_tell": 388}, "mean_difference": 0.0667, "mean_absolute_difference_as_percent_of_the_mean_size": 12.5, "mean_absolute_difference_in_changes_between_members_as_percent_of_their_mean_size": 15.9}, "DD-RSH-CAM against HSE06": {"on_each_member's_sign": {"agree": 19, "disagree": 0, "too_close_to_tell": 21}, "on_each_pair's_order": {"agree": 464, "disagree": 0, "too_close_to_tell": 316}, "mean_difference": 0.025, "mean_absolute_difference_as_percent_of_the_mean_size": 5.0, "mean_absolute_difference_in_changes_between_members_as_percent_of_their_mean_size": 6.9}}}, {"quantity": "the distance from the guest to its nearest atom at that charge, in Å", "methods_and_checks": ["It is VASP's, in the first supercell, after a search in PBEsol, and wasn't checked against measurement. Each functional relaxes from the last one's structure, and stops once it's predicted to gain under 8 meV more (16 in r²SCAN, after its first step), so distances may be a few hundredths of an Å off its own minimum, or still the last one's."], "members": [{"member": "Li", "r²SCAN+rVV10": 2.63}, {"member": "Be", "r²SCAN+rVV10": 2.49}, {"member": "B", "r²SCAN+rVV10": 2.35}, {"member": "C", "r²SCAN+rVV10": 2.39}, {"member": "Na", "r²SCAN+rVV10": 2.8}, {"member": "Mg", "r²SCAN+rVV10": 2.74}, {"member": "Al", "r²SCAN+rVV10": 2.65}, {"member": "Si", "r²SCAN+rVV10": 2.67}, {"member": "P", "r²SCAN+rVV10": 2.62}, {"member": "K", "r²SCAN+rVV10": 3.0}, {"member": "Ca", "r²SCAN+rVV10": 2.9}, {"member": "Sc", "r²SCAN+rVV10": 2.76}, {"member": "Ti", "note": "It was also given starting structures that our other runs suggested, which other members may have lacked.", "r²SCAN+rVV10": 2.75}, {"member": "V", "note": "It was also given starting structures that our other runs suggested, which other members may have lacked.", "r²SCAN+rVV10": 2.71}, {"member": "Cr", "r²SCAN+rVV10": 2.68}, {"member": "Mn", "note": "It was also given starting structures that our other runs suggested, which other members may have lacked.", "r²SCAN+rVV10": 2.7}, {"member": "Fe", "r²SCAN+rVV10": 2.64}, {"member": "Co", "r²SCAN+rVV10": 2.6}, {"member": "Ni", "r²SCAN+rVV10": 2.53}, {"member": "Cu", "r²SCAN+rVV10": 2.54}, {"member": "Ge", "r²SCAN+rVV10": 2.8}, {"member": "As", "r²SCAN+rVV10": 2.73}, {"member": "Sr", "note": "It has no larger supercell.", "r²SCAN+rVV10": 2.99}, {"member": "Y", "r²SCAN+rVV10": 2.88}, {"member": "Zr", "r²SCAN+rVV10": 2.8}, {"member": "Nb", "note": "It was also given starting structures that our other runs suggested, which other members may have lacked.", "r²SCAN+rVV10": 2.74}, {"member": "Mo", "note": "It was also given starting structures that our other runs suggested, which other members may have lacked.", "r²SCAN+rVV10": 2.71}, {"member": "Ru", "r²SCAN+rVV10": 2.63}, {"member": "Rh", "r²SCAN+rVV10": 2.65}, {"member": "Pd", "r²SCAN+rVV10": 2.63}, {"member": "Ag", "r²SCAN+rVV10": 2.7}, {"member": "Cd", "r²SCAN+rVV10": 2.75}, {"member": "Sn", "r²SCAN+rVV10": 2.89}, {"member": "Sb", "r²SCAN+rVV10": 2.89}, {"member": "La", "r²SCAN+rVV10": 3.0}, {"member": "Gd", "note": "Its 4f electrons are held in the core.", "r²SCAN+rVV10": 2.95}, {"member": "Er", "note": "Its 4f electrons are held in the core.", "r²SCAN+rVV10": 2.86}, {"member": "Hf", "r²SCAN+rVV10": 2.77}, {"member": "Ta", "r²SCAN+rVV10": 2.73}, {"member": "W", "r²SCAN+rVV10": 2.66}, {"member": "Re", "r²SCAN+rVV10": 2.6}, {"member": "Ir", "r²SCAN+rVV10": 2.63}, {"member": "Pt", "r²SCAN+rVV10": 2.62}, {"member": "Au", "r²SCAN+rVV10": 2.66}, {"member": "Pb", "r²SCAN+rVV10": 2.98}, {"member": "Bi", "r²SCAN+rVV10": 2.95}]}]}